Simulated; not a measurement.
{"formula": "CrMnRu2", "space_group": "Amm2", "property": "magnetic ground state among collinear orders", "method": {"name": "r²SCAN", "program": "dft", "known_error": "On metals of V to Ni other than oxides and halides in our tests, it told rightly whether a magnet has a net moment or is an antiferromagnet in 82 of 96, made strong magnets' net moments 14% too large on average, and gave moments to 13 of 22 that have no magnetic order. Its competing phases and elements may have used any of our builds. Put on one zero, their energies agreed within 0.13 meV per atom in nine of ten, but about one magnetic run in fifty ended in another state."}, "notes": ["The moments are spins alone, and a site's is that within a sphere whose radius is about 0.4 of its atom's shortest bond.", "A label such as Ru1 counts that element's sites, in the structure's order.", "r²SCAN puts the magnetic metals Cr, Fe and Co too low in energy beside many of their compounds, so one that has been made can seem unstable, most of all where that element is among its competing phases.", "Plain r²SCAN's moments in the antiferromagnetic metals that we tested were about right where the measured ones are large, but 1 to 2 μB too high where those are about 2 μB or less. Plain r²SCAN also gives moments, small or large, to many metals that have no magnetic order."], "caution": "Some of these results are doubtful; see the notes after them.", "structure": {"cell": {"a": 4.063, "b": 2.662, "c": 9.849}, "sites": [["Cr", "2a", 0, 0, 0], ["Mn", "2b", 0.5, 0, 0.131], ["Ru", "2a", 0, 0, 0.7468], ["Ru", "2b", 0.5, 0, 0.3832]], "relaxed_in": "r²SCAN", "starting_structure": "a calculated one from the Alexandria database"}, "values": {"magnetic_order": "antiferromagnetic", "kind_of_order_is_decided_in_this_method": true, "net_moment_μB_per_formula_unit": 0.0, "site_moments_μB": {"Cr": [2.49, -2.49], "Mn": [3.15, -3.15], "Ru1": [0.19, -0.19], "Ru2": [0.25, -0.25]}, "list_of_orders": [{"order": "the ground state's order (spins opposed in all of the Cr–Mn pairs at 2.39 Å, all of the Cr–Cr pairs at 2.69 Å, all of the Mn–Mn pairs at 2.69 Å and half of the Cr–Mn pairs at 4.36 Å)", "energy_meV_per_magnetic_atom": -135}, {"order": "Cr opposed to Mn (spins opposed in all of the Cr–Mn pairs at 2.39 Å, none of the Cr–Cr pairs at 2.69 Å, none of the Mn–Mn pairs at 2.69 Å and all of the Cr–Mn pairs at 4.36 Å)", "energy_meV_per_magnetic_atom": 0}, {"order": "spins opposed in half of the Cr–Mn pairs at 2.39 Å, all of the Cr–Cr pairs at 2.69 Å, all of the Mn–Mn pairs at 2.69 Å and half of the Cr–Mn pairs at 4.36 Å", "energy_meV_per_magnetic_atom": 70}]}, "ground_state": {"method": "r²SCAN", "program": "dft", "energy_above_hull_meV_per_atom": 141}, "notes_on_the_results": {"notes": ["By their coarse meshes of k-points, the list's energies can be several meV off.", "Another structure of this formula, one built by analogy with a form of VMnRu₂, in space group Fm-3m, lies 31 meV per atom below the crystal.", "Spins are opposed in all of the Cr–Mn pairs at 2.41 Å and in all of the Cr–Cr pairs at 2.66 Å.", "This is the lowest state found from ten collinear starts. The list's distances and energies, per Cr or Mn atom, are from rougher runs with fewer k-points, on the structure relaxed from parallel spins. With the two compared states relaxed and with the full k-points, this state lies 146 meV per Cr or Mn atom below the state that parallel spins led to. Some spins of a parallel start turned over by themselves, so there is no relaxed parallel state to compare with. The list leaves out further states, from +71 up.", "In its magnetic order, a distortion strains the crystal by up to 0.3% and shifts atoms by up to 0.07 Å, which is averaged out in the structure that is given."]}}